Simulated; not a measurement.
{"material": "amorphous Si₀.₆B₀.₄O₁.₈ on monolayer WS₂", "family": "amorphous insulators on monolayer channels", "design": {"channel": "WS2", "host": "Si", "guest": "B", "share": 0.4, "nitrogen": 0}, "what": "one periodic stack of amorphous Si₀.₆B₀.₄O₁.₈ and monolayer WS₂, with two interfaces", "formula": "W12B20H8O94S24Si30", "method": "A stack is periodic, with one perfect trigonal prismatic sheet of 12 formula units between the two faces of a film of the insulator. The film was melted and quenched alone by the learned potential PET-MAD, with every mass set to 25 u, and four hydrogens on each face, which extra anions balance (two H₂O in an oxide). Restraints kept it within 21 Å, the anions apart, and each hydrogen on an anion near its face. That potential, with D3's dispersion, laid the sheet on the film and set the stack's height. Then r²SCAN+rVV10 relaxed its atoms for up to about eight steps at Γ, and r²SCAN at one other k-point lined up the sheet and the film's middle by the potentials at their atoms. The insulator's edges are medians over 6 cells of the glass alone, which PET-MAD quenched and r²SCAN relaxed. They are from PBE0 with 1/ε∞ of exact exchange, in one snapshot of PET-MAD's zero-point and 300 K vibrations. The sheet is cut from the 2H crystal, as r²SCAN+rVV10 relaxes that. Its edges are the free sheet's in HSE06, each moved as spin–orbit coupling moves r²SCAN's. The code is our DFT code, but for the crystal, the spin–orbit shifts and the glass's ε∞, which are VASP's.", "check_against_measurements": {"summary": "This method failed its check, against 20 barriers for holes by photoemission on MoS₂ and WS₂ of one or more layers. A change of insulator was 1.31 eV off (root mean square), where 0.5 was allowed and predicting no change gives 1.28. The values were 1.0 eV off, and the worst, one each of TiO₂ and ZnO, 2.5 eV. Three changes of channel on silica were 0.95 eV off, against 0.57. Six conduction edges by internal photoemission were from 0.4 eV too low to 1.4 eV too high. These figures are from before hydrogen was tethered to the anions in the melt. The channel's gap, which the barrier for electrons subtracts, is unchecked, as are the density, the permittivity and the bonds.", "properties": {}}, "caveats": ["The barriers rest on the dipoles of the film's faces, which the potential and the assumed amount of hydrogen set, and the standard errors leave that out. The potential feels no long-range field, and nothing keeps a film unpolarised. So a stack's barriers are for the film's middle, between faces whose own can differ by 2 eV. An insulator that is grown on a sheet may meet it quite differently, and its screening of the sheet's gap isn't included.", "A stack has a gap if r²SCAN gives it over 0.3 eV at its one k-point. The others are averaged in, and the mean is unsound if they are the majority.", "By our own rule, a cell is partly crystallised if its cations' strongest Bragg peak is over half a perfect crystal's. Glassy ones have 0.15 to 0.4 of it, and some lie between.", "The hybrid's gaps of these glasses can miss those of real films by about 2 eV either way. Silica's is 9.9 eV against a measured 8.9 (Afanas'ev and Stesmans, 2000).", "The quick quench leaves defects in some films, such as molecules of water, or silicon with under four anions."], "against_photoemission": "This very pair wasn't compared. In the check's SiO₂ on monolayer WS₂, the barrier for holes is 0.97 eV above one group's measured value. In the check's SiO₂ on multilayer WS₂, the insulator's conduction edge over the channel's valence edge is 0.59 eV above one group's measured value, and the barrier for holes is 0.85 eV above one group's measured value. This design may miss by another amount.", "this_stack": {"electron_barrier_ev": 2.741, "hole_barrier_ev": 5.563, "r2scan_gap_at_one_k_point_ev": 2.504}, "mean_of_all_stacks": {"electron_barrier_ev": 3.089, "hole_barrier_ev": 5.216, "percent_with_a_gap": 93.75}, "partly_crystallised": false, "strongest_bragg_peak_of_the_cations": 0.179, "closest_pair_across_without_hydrogen": {"atoms": "S–O", "angstrom": 3.14}, "hydrogens_on_no_anion": 0, "oxygens_with_two_or_more_hydrogens": 0, "silicons_with_under_four_anions": 0, "quench_ps": 13.8, "structure_from_learned_potential": {"lattice_angstrom": [[10.97, 0.0, 0.0], [-5.485, 9.5, 0.0], [0.0, 0.0, 28.569]], "sites_fractional": [["W", 0.1604, 0.6615, 0.0559], ["S", 0.8267, 0.3275, 0.0015], ["S", 0.8272, 0.3274, 0.1109], ["W", 0.3276, 0.994, 0.0562], ["S", 0.9933, 0.6611, 0.0017], ["S", 0.9944, 0.6605, 0.111], ["W", 0.1607, 0.1605, 0.0565], ["S", 0.8268, 0.8265, 0.003], ["S", 0.8276, 0.8272, 0.1117], ["W", 0.3273, 0.494, 0.0565], ["S", 0.9937, 0.1589, 0.0018], ["S", 0.9946, 0.1617, 0.1111], ["W", 0.4937, 0.8267, 0.0566], ["S", 0.161, 0.494, 0.0014], ["S", 0.1589, 0.4945, 0.1097], ["W", 0.4936, 0.3271, 0.056], ["S", 0.1603, 0.9936, 0.002], ["S", 0.1616, 0.9945, 0.1111], ["W", 0.6601, 0.66, 0.0572], ["S", 0.3263, 0.3272, 0.002], ["S", 0.3276, 0.3278, 0.1111], ["W", 0.8274, 0.9938, 0.0569], ["S", 0.4946, 0.6602, 0.0021], ["S", 0.4928, 0.6601, 0.1115], ["W", 0.661, 0.1607, 0.0562], ["S", 0.3285, 0.828, 0.0015], ["S", 0.327, 0.8276, 0.1109], ["W", 0.8277, 0.4941, 0.0566], ["S", 0.4943, 0.1607, 0.0014], ["S", 0.4944, 0.1613, 0.1107], ["W", 0.9943, 0.8269, 0.0568], ["S", 0.6617, 0.4953, 0.0021], ["S", 0.659, 0.4919, 0.1107], ["W", 0.993, 0.3265, 0.0559], ["S", 0.661, 0.9928, 0.0021], ["S", 0.6605, 0.9944, 0.1111], ["B", 0.2563, 0.168, 0.5909], ["O", 0.3162, 0.4842, 0.6479], ["B", 0.3393, 0.0813, 0.3532], ["O", 0.5879, 0.7445, 0.5052], ["B", 0.999, 0.4496, 0.4161], ["O", 0.3065, 0.3633, 0.3735], ["O", 0.8627, 0.346, 0.4218], ["O", 0.776, 0.3833, 0.2436], ["O", 0.6012, 0.2838, 0.6307], ["O", 0.6774, 0.6605, 0.7704], ["O", 0.5705, 0.6078, 0.844], ["O", 0.9751, 0.8742, 0.2783], ["O", 0.9272, 0.8716, 0.5335], ["B", 0.1123, 0.0861, 0.729], ["O", 0.4722, 0.8485, 0.7075], ["Si", 0.0357, 0.3436, 0.3326], ["O", 0.6497, 0.3272, 0.5389], ["O", 0.5343, 0.7963, 0.8914], ["O", 0.1294, 0.1612, 0.5859], ["Si", 0.4638, 0.4711, 0.391], ["Si", 0.2958, 0.0768, 0.7259], ["B", 0.2575, 0.7797, 0.2745], ["O", 0.5626, 0.7151, 0.6533], ["O", 0.1136, 0.3292, 0.6902], ["Si", 0.27, 0.5827, 0.7708], ["Si", 0.0453, 0.6362, 0.4911], ["Si", 0.4849, 0.5522, 0.6396], ["O", 0.8573, 0.7569, 0.7122], ["O", 0.0053, 0.6811, 0.8394], ["O", 0.5029, 0.4173, 0.9073], ["O", 0.1379, 0.4421, 0.2919], ["O", 0.903, 0.9221, 0.4442], ["O", 0.5336, 0.3742, 0.4022], ["B", 0.5782, 0.8271, 0.5393], ["B", 0.4711, 0.9892, 0.3108], ["O", 0.9341, 0.9537, 0.6189], ["O", 0.4014, 0.2244, 0.4748], ["B", 0.6633, 0.6008, 0.8125], ["O", 0.6669, 0.1262, 0.5803], ["O", 0.5513, 0.578, 0.3493], ["O", 0.3913, 0.8559, 0.2936], ["Si", 0.8366, 0.8704, 0.3013], ["Si", 0.3048, 0.0795, 0.5033], ["O", 0.8038, 0.0523, 0.3823], ["Si", 0.5324, 0.7355, 0.8381], ["O", 0.7568, 0.4504, 0.4685], ["O", 0.8222, 0.9383, 0.9015], ["Si", 0.0526, 0.8324, 0.8622], ["B", 0.6599, 0.5934, 0.5686], ["O", 0.2431, 0.4551, 0.2062], ["O", 0.7304, 0.5327, 0.8275], ["O", 0.4202, 0.5804, 0.2728], ["O", 0.9009, 0.5941, 0.7547], ["O", 0.9537, 0.2329, 0.844], ["B", 0.4003, 0.2897, 0.9033], ["Si", 0.7386, 0.0399, 0.6001], ["O", 0.6859, 0.5565, 0.5254], ["O", 0.798, 0.6048, 0.2013], ["O", 0.1498, 0.0071, 0.481], ["O", 0.3927, 0.0883, 0.3968], ["O", 0.3987, 0.6808, 0.8052], ["O", 0.9756, 0.6509, 0.6779], ["B", 0.751, 0.7583, 0.7364], ["O", 0.6093, 0.0414, 0.3216], ["O", 0.2376, 0.6695, 0.247], ["O", 0.826, 0.011, 0.2929], ["Si", 0.5187, 0.7177, 0.453], ["O", 0.4052, 0.7725, 0.4556], ["O", 0.1509, 0.0257, 0.6936], ["O", 0.1545, 0.8142, 0.2818], ["O", 0.6707, 0.8865, 0.8232], ["O", 0.1983, 0.7307, 0.5141], ["O", 0.6904, 0.085, 0.8907], ["O", 0.082, 0.5862, 0.6058], ["O", 0.5337, 0.4591, 0.6709], ["O", 0.6269, 0.2174, 0.4394], ["O", 0.3041, 0.167, 0.9014], ["O", 0.46, 0.8381, 0.5441], ["O", 0.6899, 0.9939, 0.6536], ["O", 0.8418, 0.8449, 0.357], ["O", 0.9843, 0.7339, 0.4714], ["Si", 0.7731, 0.527, 0.252], ["Si", 0.2245, 0.2385, 0.3358], ["O", 0.004, 0.1119, 0.7301], ["O", 0.6184, 0.4899, 0.2725], ["O", 0.9084, 0.1441, 0.5962], ["O", 0.2447, 0.804, 0.6604], ["B", 0.91, 0.8945, 0.8854], ["O", 0.3147, 0.5062, 0.7311], ["O", 0.2985, 0.2906, 0.2848], ["Si", 0.487, 0.226, 0.4286], ["Si", 0.7732, 0.089, 0.3297], ["Si", 0.3143, 0.8195, 0.7117], ["O", 0.9656, 0.9108, 0.8402], ["O", 0.1465, 0.4707, 0.8042], ["Si", 0.6926, 0.2825, 0.587], ["O", 0.4542, 0.5564, 0.4359], ["O", 0.0701, 0.4435, 0.378], ["B", 0.9947, 0.0887, 0.6012], ["O", 0.4408, 0.2021, 0.7054], ["B", 0.0213, 0.2429, 0.7237], ["O", 0.953, 0.5293, 0.5333], ["O", 0.6925, 0.747, 0.2784], ["Si", 0.8014, 0.9103, 0.4013], ["O", 0.3073, 0.1144, 0.5583], ["O", 0.2224, 0.0946, 0.3488], ["Si", 0.9884, 0.8817, 0.4815], ["Si", 0.2631, 0.5362, 0.2553], ["O", 0.7718, 0.6818, 0.5965], ["O", 0.3372, 0.2376, 0.6284], ["O", 0.8671, 0.2593, 0.3199], ["Si", 0.5636, 0.5932, 0.293], ["Si", 0.3602, 0.8318, 0.5009], ["B", 0.2475, 0.4407, 0.6896], ["Si", 0.4808, 0.2955, 0.658], ["Si", 0.8813, 0.5563, 0.8092], ["O", 0.3163, 0.9478, 0.7405], ["O", 0.2166, 0.1299, 0.7638], ["Si", 0.9823, 0.3489, 0.8036], ["O", 0.9093, 0.6322, 0.2851], ["B", 0.0129, 0.7712, 0.2811], ["O", 0.6402, 0.8114, 0.4165], ["O", 0.9467, 0.2846, 0.7511], ["Si", 0.0906, 0.7143, 0.6364], ["Si", 0.6871, 0.9409, 0.8785], ["Si", 0.9205, 0.8252, 0.5873], ["O", 0.8555, 0.3905, 0.6004], ["O", 0.3796, 0.9863, 0.4945], ["O", 0.2194, 0.9172, 0.8645], ["O", 0.7103, 0.8523, 0.7251], ["O", 0.6902, 0.9012, 0.5678], ["O", 0.9648, 0.826, 0.9114], ["B", 0.9106, 0.6677, 0.7152], ["Si", 0.609, 0.8535, 0.6846], ["B", 0.966, 0.5015, 0.5793], ["O", 0.8826, 0.412, 0.8179], ["O", 0.0658, 0.5553, 0.4474], ["O", 0.068, 0.215, 0.3388], ["O", 0.2212, 0.6795, 0.7431], ["B", 0.7512, 0.3389, 0.4445], ["O", 0.5251, 0.5398, 0.5853], ["O", 0.0534, 0.8055, 0.6006], ["O", 0.4053, 0.0679, 0.315], ["B", 0.6976, 0.4446, 0.5114], ["H", 0.3148, 0.2256, 0.2672], ["H", 0.7617, 0.668, 0.1981], ["H", 0.1718, 0.451, 0.1855], ["H", 0.804, 0.3448, 0.2692], ["H", 0.2612, 0.0125, 0.8781], ["H", 0.7792, 0.1671, 0.8823], ["H", 0.0015, 0.1796, 0.8416], ["H", 0.5282, 0.4918, 0.8831]]}, "structure_after_r2scan": {"lattice_angstrom": [[10.97, 0.0, 0.0], [-5.485, 9.5, 0.0], [0.0, 0.0, 28.569]], "sites_fractional": [["W", 0.1283, 0.5951, 0.0521], ["S", 0.7949, 0.2612, 0.9974], ["S", 0.7952, 0.2611, 0.1074], ["W", 0.2952, 0.9278, 0.0526], ["S", 0.9616, 0.5949, 0.9973], ["S", 0.9624, 0.5944, 0.1074], ["W", 0.1281, 0.094, 0.0528], ["S", 0.7944, 0.7606, 0.998], ["S", 0.795, 0.7614, 0.1074], ["W", 0.2955, 0.4279, 0.0526], ["S", 0.9618, 0.0938, 0.9975], ["S", 0.9615, 0.0946, 0.1076], ["W", 0.4617, 0.7606, 0.0526], ["S", 0.1287, 0.4277, 0.9975], ["S", 0.1272, 0.4276, 0.1066], ["W", 0.4617, 0.2609, 0.0526], ["S", 0.1287, 0.9278, 0.9978], ["S", 0.1284, 0.9274, 0.1077], ["W", 0.6279, 0.594, 0.0527], ["S", 0.2944, 0.2604, 0.9981], ["S", 0.2951, 0.2611, 0.1077], ["W", 0.795, 0.9279, 0.0526], ["S", 0.4618, 0.5942, 0.9976], ["S", 0.4617, 0.5943, 0.1078], ["W", 0.6284, 0.0946, 0.0525], ["S", 0.2957, 0.7617, 0.9974], ["S", 0.2948, 0.7607, 0.1074], ["W", 0.7955, 0.428, 0.0525], ["S", 0.4616, 0.0943, 0.9975], ["S", 0.4619, 0.0944, 0.1075], ["W", 0.9619, 0.7609, 0.0526], ["S", 0.6286, 0.4279, 0.9977], ["S", 0.6284, 0.427, 0.1075], ["W", 0.961, 0.2604, 0.0522], ["S", 0.6284, 0.9275, 0.9979], ["S", 0.6281, 0.9278, 0.1075], ["B", 0.2821, 0.1974, 0.5953], ["O", 0.3385, 0.5098, 0.6485], ["B", 0.3511, 0.1058, 0.3573], ["O", 0.6073, 0.769, 0.5116], ["B", 0.0207, 0.4775, 0.4198], ["O", 0.315, 0.3748, 0.3848], ["O", 0.8877, 0.3691, 0.4282], ["O", 0.7673, 0.3905, 0.2544], ["O", 0.6339, 0.3216, 0.6351], ["O", 0.6674, 0.6701, 0.7651], ["O", 0.549, 0.5952, 0.8369], ["O", 0.9787, 0.8922, 0.2792], ["O", 0.9527, 0.9068, 0.5366], ["B", 0.1488, 0.1205, 0.7349], ["O", 0.4903, 0.861, 0.7137], ["Si", 0.0464, 0.366, 0.3358], ["O", 0.6777, 0.3579, 0.5432], ["O", 0.5194, 0.7783, 0.8915], ["O", 0.1547, 0.1906, 0.5919], ["Si", 0.474, 0.4946, 0.3969], ["Si", 0.3291, 0.1069, 0.7306], ["B", 0.2626, 0.8007, 0.2776], ["O", 0.5862, 0.7414, 0.6576], ["O", 0.1262, 0.3341, 0.6823], ["Si", 0.2468, 0.5835, 0.7698], ["Si", 0.0709, 0.6686, 0.4939], ["Si", 0.508, 0.5795, 0.6431], ["O", 0.8874, 0.783, 0.7228], ["O", 0.9578, 0.6454, 0.8307], ["O", 0.436, 0.3885, 0.899], ["O", 0.1434, 0.4589, 0.2935], ["O", 0.9315, 0.956, 0.4466], ["O", 0.5573, 0.4089, 0.406], ["B", 0.6003, 0.856, 0.5445], ["B", 0.4795, 0.0077, 0.3144], ["O", 0.9607, 0.9807, 0.6237], ["O", 0.4294, 0.2586, 0.4794], ["B", 0.6374, 0.5887, 0.8039], ["O", 0.6933, 0.1577, 0.5855], ["O", 0.5452, 0.5992, 0.3534], ["O", 0.3974, 0.8755, 0.2967], ["Si", 0.8458, 0.8928, 0.3042], ["Si", 0.3317, 0.1124, 0.5069], ["O", 0.8125, 0.0708, 0.3864], ["Si", 0.5072, 0.7208, 0.8374], ["O", 0.7798, 0.477, 0.472], ["O", 0.8063, 0.9261, 0.8948], ["Si", 0.0158, 0.8037, 0.8493], ["B", 0.6874, 0.6234, 0.5721], ["O", 0.2524, 0.4785, 0.2082], ["O", 0.6861, 0.4993, 0.813], ["O", 0.4259, 0.6062, 0.2748], ["O", 0.8737, 0.5645, 0.7439], ["O", 0.9244, 0.2043, 0.8254], ["B", 0.3479, 0.2576, 0.8896], ["Si", 0.7604, 0.0676, 0.6057], ["O", 0.7122, 0.586, 0.5289], ["O", 0.7913, 0.6007, 0.2031], ["O", 0.1767, 0.0397, 0.4844], ["O", 0.4078, 0.1226, 0.4009], ["O", 0.3623, 0.6602, 0.8103], ["O", 0.0022, 0.6892, 0.6788], ["B", 0.7695, 0.7801, 0.7398], ["O", 0.618, 0.0584, 0.3254], ["O", 0.2393, 0.6894, 0.2504], ["O", 0.8402, 0.0367, 0.2968], ["Si", 0.5414, 0.7427, 0.4588], ["O", 0.4349, 0.8065, 0.4599], ["O", 0.1854, 0.0621, 0.6983], ["O", 0.1607, 0.8367, 0.2849], ["O", 0.6377, 0.8741, 0.8204], ["O", 0.2246, 0.762, 0.5165], ["O", 0.6653, 0.0674, 0.8898], ["O", 0.1116, 0.6198, 0.6088], ["O", 0.5558, 0.4878, 0.6754], ["O", 0.6479, 0.2468, 0.4408], ["O", 0.2633, 0.1328, 0.8826], ["O", 0.4844, 0.8712, 0.5485], ["O", 0.7051, 0.0193, 0.6586], ["O", 0.8607, 0.8706, 0.36], ["O", 0.0089, 0.7664, 0.4754], ["Si", 0.7729, 0.5399, 0.256], ["Si", 0.236, 0.2606, 0.3437], ["O", 0.0408, 0.1467, 0.7373], ["O", 0.6237, 0.5156, 0.2778], ["O", 0.9308, 0.1693, 0.6027], ["O", 0.2738, 0.8384, 0.6628], ["B", 0.8864, 0.8764, 0.8767], ["O", 0.3, 0.5124, 0.7307], ["O", 0.3213, 0.3269, 0.2953], ["Si", 0.5093, 0.2595, 0.4315], ["Si", 0.7824, 0.1091, 0.3338], ["Si", 0.3361, 0.8436, 0.715], ["O", 0.9192, 0.8739, 0.829], ["O", 0.1061, 0.4684, 0.7957], ["Si", 0.7225, 0.3154, 0.5913], ["O", 0.4685, 0.5801, 0.4425], ["O", 0.0863, 0.4723, 0.3801], ["B", 0.0196, 0.1165, 0.6068], ["O", 0.4731, 0.2331, 0.7096], ["B", 0.0332, 0.2559, 0.7171], ["O", 0.9804, 0.5624, 0.5365], ["O", 0.6951, 0.7726, 0.2852], ["Si", 0.8223, 0.9349, 0.4048], ["O", 0.3311, 0.1444, 0.5619], ["O", 0.2306, 0.1129, 0.3524], ["Si", 0.0147, 0.9154, 0.4847], ["Si", 0.2681, 0.5581, 0.2571], ["O", 0.8005, 0.7122, 0.5996], ["O", 0.3659, 0.265, 0.6326], ["O", 0.8765, 0.2803, 0.3255], ["Si", 0.566, 0.6171, 0.2971], ["Si", 0.387, 0.8648, 0.5046], ["B", 0.2543, 0.4533, 0.6868], ["Si", 0.5094, 0.3261, 0.6622], ["Si", 0.8393, 0.5227, 0.7983], ["O", 0.3485, 0.9766, 0.7436], ["O", 0.2529, 0.1599, 0.7694], ["Si", 0.9499, 0.3311, 0.7904], ["O", 0.9163, 0.6512, 0.2851], ["B", 0.0184, 0.7906, 0.2822], ["O", 0.6664, 0.8281, 0.4228], ["O", 0.938, 0.2889, 0.7351], ["Si", 0.1198, 0.7492, 0.6385], ["Si", 0.6659, 0.9262, 0.8763], ["Si", 0.9481, 0.8565, 0.59], ["O", 0.8863, 0.4221, 0.6035], ["O", 0.4064, 0.0191, 0.498], ["O", 0.1813, 0.8896, 0.8414], ["O", 0.7449, 0.8855, 0.727], ["O", 0.7129, 0.9298, 0.5731], ["O", 0.9535, 0.817, 0.9012], ["B", 0.9203, 0.6791, 0.7155], ["Si", 0.6316, 0.8782, 0.6898], ["B", 0.9954, 0.5345, 0.5823], ["O", 0.8361, 0.3756, 0.8058], ["O", 0.0883, 0.5879, 0.4495], ["O", 0.0803, 0.2396, 0.3447], ["O", 0.2266, 0.7017, 0.7428], ["B", 0.7736, 0.3648, 0.4482], ["O", 0.5531, 0.5693, 0.5892], ["O", 0.083, 0.8379, 0.6014], ["O", 0.4161, 0.0881, 0.3198], ["B", 0.7233, 0.4738, 0.5151], ["H", 0.3341, 0.2671, 0.2737], ["H", 0.7281, 0.6311, 0.1922], ["H", 0.1733, 0.4541, 0.188], ["H", 0.8053, 0.3617, 0.2799], ["H", 0.228, 0.9844, 0.8557], ["H", 0.7494, 0.1547, 0.8824], ["H", 0.9545, 0.14, 0.8148], ["H", 0.48, 0.4625, 0.8749]]}, "definitions": "The barrier for holes is the channel's valence edge less the insulator's, and that for electrons is the insulator's conduction edge less the channel's. By our own rule, the glass's valence edge passes over one filled level for every 20 anions, which in oxides usually puts it 0.2 to 0.7 eV under the highest, and with nitrogen can put it further. Its conduction edge passes over up to as many empty levels that are spread over fewer than ten atoms.", "run_times": ["r²SCAN and HSE06 on the channel in our DFT code, 2 runs (3 to 12 atoms): 22 to 28 s each on 16 vCPUs (AMD EPYC, Intel Xeon).", "melt, quench and vibrations of the glass with PET-MAD, 6 runs (126 atoms): 2,717 to 3,313 s each on 4 vCPUs (AMD EPYC).", "r²SCAN relaxation of the glass in our DFT code, 6 runs (126 atoms): 132 to 753 s each on 16 vCPUs (AMD EPYC, Intel Xeon).", "levels of the glass in our DFT code, once with HSE06 and twice with dielectric-dependent PBE0, 6 runs (126 atoms): 256 to 640 s each on 16 vCPUs (AMD EPYC, Intel Xeon).", "melt and quench of the film with PET-MAD, 16 runs (152 atoms): 2,325 to 2,898 s each on 4 vCPUs (AMD EPYC).", "relaxation of the sheet on the film with PET-MAD and D3, 16 runs (188 atoms): 467 to 766 s each on 4 vCPUs (AMD EPYC).", "r²SCAN+rVV10 relaxation of the stack in our DFT code, 16 runs (188 atoms): 66 to 157 s each on 16 vCPUs (AMD EPYC, Intel Xeon)."]}